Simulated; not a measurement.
{"formula": "CoFeSbO6", "space_group": "P-31c", "property": "Bader charges", "method": {"name": "r²SCAN+U (U = 2.3 eV on Co and 2.5 eV on Fe), with Bader's analysis of the density", "program": "our DFT code", "known_error": "In our tests on over 100 crystals, our DFT code's and VASP's mean charges of an element differed by 0.01 e in the median, and by about 0.3 e at most, in perchlorates, where our DFT code's match a calculation with all the electrons."}, "notes": ["A Bader charge is not an oxidation state: in a salt it's usually smaller, and in an alloy it also counts how the atoms share the space.", "Our own script averages the atoms' charges, and gives any maximum of the density on a bond between two like atoms of a non-metal or metalloid to those atoms.", "The values leave out spin–orbit coupling.", "The remaining notes are on the crystal's structure and ground state.", "In our tests on oxides, the gap in r²SCAN with a U missed measured ones by 0.5 eV on average, and was about as often too wide as too narrow.", "r²SCAN+U can choose the wrong magnetic order, or give one to a crystal that really has none."], "structure": {"cell": {"a": 4.953, "c": 8.68}, "sites": [["Co", "2c", "1/3", "2/3", 0.25], ["Fe", "2b", 0, 0, 0], ["Sb", "2d", "2/3", "1/3", 0.25], ["O", "12i", 0.0165, 0.3528, 0.1306]], "relaxed_in": "r²SCAN+U (U = 2.3 eV on Co and 2.5 eV on Fe)", "starting_structure": "a calculated one from the Alexandria database"}, "values": {"mean_charges_e": {"Co": 1.69, "Fe": 2.01, "Sb": 3.07, "O": -1.13}, "mean_basin_volumes_Å3": {"Co": 6.6, "Fe": 7.9, "Sb": 8.8, "O": 11.5}}, "ground_state": {"method": "r²SCAN+U", "program": "our DFT code", "energy_above_hull_meV_per_atom": 117, "magnetic_order": "ferromagnetic"}, "run_times": {"this_property": ["Our DFT code, r²SCAN+U single point with Bader charges (18 atoms, 320 k-points, spin-polarised): 27 s on 16 vCPUs (AMD EPYC)."]}}